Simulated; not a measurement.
{"formula": "Ca2AlF7", "space_group": "Pnma", "property": "Raman spectrum", "method": {"name": "harmonic modes at Γ, from force constants, Born charges and Raman tensors by perturbation theory in r²SCAN, with Placzek's formula for a powder's areas at 532 nm and 300 K, off resonance", "program": "The DFT code, with our own scripts for the modes, their symmetries and their areas", "known_error": "In our tests on 40 insulators, half of 110 measured Raman lines were met within 1.4%, and nine in ten within 7%; the line of largest area was the one that is measured strongest in 8 of 10 crystals (whose spectra we took from memory), and no efficiency was set against a measured one."}, "notes": ["Strongest means of largest area. Widths aren't calculated, and a narrow line may stand taller.", "Only a few kinds of bond are examined in naming a mode's motion, so it may also stretch others.", "Wavevectors q are in the reciprocal axes of the conventional cell.", "The remaining notes are on the crystal's structure and ground state.", "The gap of a halide in r²SCAN is typically 25 to 35% too narrow, by our tests."], "caution": "Some of these results are doubtful; see the notes after them.", "structure": {"cell": {"a": 7.677, "b": 6.987, "c": 9.525}, "sites": [["Ca", "4c", 0.1161, 0.25, 0.2415], ["Ca", "4c", 0.3044, 0.25, 0.8936], ["Al", "4c", 0.3118, 0.25, 0.5564], ["F", "4c", 0.0331, 0.25, 0.0088], ["F", "4c", 0.0967, 0.25, 0.6263], ["F", "4c", 0.374, 0.25, 0.1281], ["F", "8d", 0.1294, 0.5712, 0.1853], ["F", "8d", 0.2485, 0.5736, 0.9246]], "relaxed_in": "r²SCAN", "starting_structure": "a measured one from the Crystallography Open Database"}, "values": {"lines_allowed_by_symmetry": 60, "strongest_line_cm-1": 574, "strongest_line_percent_of_area": 16, "strongest_line_efficiency_1e-9_per_cm_per_sr": 3.3, "total_efficiency_1e-9_per_cm_per_sr": 21, "lines": [{"frequency_cm-1": 65, "symmetry": "B3g", "area_percent_of_strongest": 1, "kinetic_energy_and_motion": "F 82%; turns AlF₆ groups"}, {"frequency_cm-1": 68, "symmetry": "B2g", "area_percent_of_strongest": 6, "kinetic_energy_and_motion": "F 93%; turns AlF₆ groups"}, {"frequency_cm-1": 76, "symmetry": "B3g", "area_percent_of_strongest": 9, "kinetic_energy_and_motion": "F 65%, Ca 28%"}, {"frequency_cm-1": 84, "symmetry": "B1g", "area_percent_of_strongest": "<1", "kinetic_energy_and_motion": "F 96%; turns AlF₆ groups"}, {"frequency_cm-1": 86, "symmetry": "Ag", "area_percent_of_strongest": 1, "kinetic_energy_and_motion": "F 46%, Ca 43%"}, {"frequency_cm-1": 107, "symmetry": "B2g", "area_percent_of_strongest": "<1", "kinetic_energy_and_motion": "Ca 54%, F 37%"}, {"frequency_cm-1": 112, "symmetry": "Ag", "area_percent_of_strongest": 21, "kinetic_energy_and_motion": "F 84%"}, {"frequency_cm-1": 114, "symmetry": "B1g", "area_percent_of_strongest": 2, "kinetic_energy_and_motion": "F 71%, Ca 25%"}, {"frequency_cm-1": 132, "symmetry": "B1g", "area_percent_of_strongest": "<1", "kinetic_energy_and_motion": "F 54%, Ca 41%"}, {"frequency_cm-1": 134, "symmetry": "Ag", "area_percent_of_strongest": 30, "kinetic_energy_and_motion": "F 53%, Ca 41%"}, {"frequency_cm-1": 137, "symmetry": "B2g", "area_percent_of_strongest": "<1", "kinetic_energy_and_motion": "F 56%, Ca 31%"}, {"frequency_cm-1": 149, "symmetry": "Ag", "area_percent_of_strongest": 24, "kinetic_energy_and_motion": "Ca 50%, F 44%"}, {"frequency_cm-1": 163, "symmetry": "B3g", "area_percent_of_strongest": "<1", "kinetic_energy_and_motion": "F 94%"}, {"frequency_cm-1": 167, "symmetry": "B3g", "area_percent_of_strongest": "<1", "kinetic_energy_and_motion": "F 82%, Ca 18%"}, {"frequency_cm-1": 175, "symmetry": "Ag", "area_percent_of_strongest": 16, "kinetic_energy_and_motion": "Ca 79%, F 21%"}, {"frequency_cm-1": 179, "symmetry": "B1g", "area_percent_of_strongest": "<1", "kinetic_energy_and_motion": "F 82%, Al 17%"}, {"frequency_cm-1": 193, "symmetry": "B3g", "area_percent_of_strongest": 16, "kinetic_energy_and_motion": "F 96%"}, {"frequency_cm-1": 196, "symmetry": "B2g", "area_percent_of_strongest": "<1", "kinetic_energy_and_motion": "Ca 51%, F 49%"}, {"frequency_cm-1": 203, "symmetry": "Ag", "area_percent_of_strongest": 6, "kinetic_energy_and_motion": "F 75%, Ca 18%"}, {"frequency_cm-1": 209, "symmetry": "B1g", "area_percent_of_strongest": "<1", "kinetic_energy_and_motion": "F 69%, Ca 26%; bends AlF₆ groups"}, {"frequency_cm-1": 216, "symmetry": "B1g", "area_percent_of_strongest": "<1", "kinetic_energy_and_motion": "F 99%; bends AlF₆ groups"}, {"frequency_cm-1": 221, "symmetry": "B2g", "area_percent_of_strongest": 1, "kinetic_energy_and_motion": "F 47%, Ca 41%"}, {"frequency_cm-1": 222, "symmetry": "B3g", "area_percent_of_strongest": 46, "kinetic_energy_and_motion": "F 89%"}, {"frequency_cm-1": 243, "symmetry": "B1g", "area_percent_of_strongest": 7, "kinetic_energy_and_motion": "F 65%, Ca 35%"}, {"frequency_cm-1": 246, "symmetry": "Ag", "area_percent_of_strongest": 5, "kinetic_energy_and_motion": "Ca 68%, F 32%"}, {"frequency_cm-1": 257, "symmetry": "B3g", "area_percent_of_strongest": 14, "kinetic_energy_and_motion": "Ca 84%, F 15%"}, {"frequency_cm-1": 259, "symmetry": "B2g", "area_percent_of_strongest": "<1", "kinetic_energy_and_motion": "Ca 58%, F 39%"}, {"frequency_cm-1": 268, "symmetry": "B1g", "area_percent_of_strongest": 8, "kinetic_energy_and_motion": "F 61%, Ca 39%"}, {"frequency_cm-1": 270, "symmetry": "B2g", "area_percent_of_strongest": 3, "kinetic_energy_and_motion": "F 70%, Ca 29%"}, {"frequency_cm-1": 276, "symmetry": "Ag", "area_percent_of_strongest": 16, "kinetic_energy_and_motion": "F 67%, Ca 33%"}, {"frequency_cm-1": 279, "symmetry": "B3g", "area_percent_of_strongest": 1, "kinetic_energy_and_motion": "F 55%, Ca 39%"}, {"frequency_cm-1": 284, "symmetry": "B2g", "area_percent_of_strongest": 16, "kinetic_energy_and_motion": "F 69%, Ca 29%"}, {"frequency_cm-1": 301, "symmetry": "Ag", "area_percent_of_strongest": 48, "kinetic_energy_and_motion": "F 92%"}, {"frequency_cm-1": 310, "symmetry": "B2g", "area_percent_of_strongest": 28, "kinetic_energy_and_motion": "F 72%, Ca 26%"}, {"frequency_cm-1": 314, "symmetry": "B1g", "area_percent_of_strongest": "<1", "kinetic_energy_and_motion": "F 94%; bends AlF₆ groups"}, {"frequency_cm-1": 324, "symmetry": "B3g", "area_percent_of_strongest": "<1", "kinetic_energy_and_motion": "F 97%; bends AlF₆ groups"}, {"frequency_cm-1": 331, "symmetry": "Ag", "area_percent_of_strongest": "<1", "kinetic_energy_and_motion": "F 93%; bends AlF₆ groups"}, {"frequency_cm-1": 341, "symmetry": "B2g", "area_percent_of_strongest": 14, "kinetic_energy_and_motion": "F 90%"}, {"frequency_cm-1": 353, "symmetry": "Ag", "area_percent_of_strongest": 19, "kinetic_energy_and_motion": "F 85%"}, {"frequency_cm-1": 366, "symmetry": "B2g", "area_percent_of_strongest": 4, "kinetic_energy_and_motion": "F 86%"}, {"frequency_cm-1": 370, "symmetry": "Ag", "area_percent_of_strongest": 14, "kinetic_energy_and_motion": "F 85%"}, {"frequency_cm-1": 389, "symmetry": "B3g", "area_percent_of_strongest": "<1", "kinetic_energy_and_motion": "F 83%; bends AlF₆ groups"}, {"frequency_cm-1": 394, "symmetry": "B1g", "area_percent_of_strongest": 9, "kinetic_energy_and_motion": "F 96%; stretches Al–F antisymmetrically"}, {"frequency_cm-1": 404, "symmetry": "B2g", "area_percent_of_strongest": "<1", "kinetic_energy_and_motion": "F 77%"}, {"frequency_cm-1": 413, "symmetry": "Ag", "area_percent_of_strongest": 17, "kinetic_energy_and_motion": "F 76%, Al 16%; bends AlF₆ groups"}, {"frequency_cm-1": 421, "symmetry": "B1g", "area_percent_of_strongest": "<1", "kinetic_energy_and_motion": "F 74%, Ca 16%; bends AlF₆ groups"}, {"frequency_cm-1": 427, "symmetry": "B2g", "area_percent_of_strongest": "<1", "kinetic_energy_and_motion": "F 77%"}, {"frequency_cm-1": 433, "symmetry": "B2g", "area_percent_of_strongest": "<1", "kinetic_energy_and_motion": "F 82%; bends AlF₆ groups"}, {"frequency_cm-1": 434, "symmetry": "B3g", "area_percent_of_strongest": 3, "kinetic_energy_and_motion": "F 100%; stretches Al–F antisymmetrically"}, {"frequency_cm-1": 442, "symmetry": "Ag", "area_percent_of_strongest": 70, "kinetic_energy_and_motion": "F 89%; stretches Al–F antisymmetrically"}, {"frequency_cm-1": 458, "symmetry": "Ag", "area_percent_of_strongest": 2, "kinetic_energy_and_motion": "F 74%, Al 21%; bends AlF₆ groups"}, {"frequency_cm-1": 459, "symmetry": "B2g", "area_percent_of_strongest": "<1", "kinetic_energy_and_motion": "F 74%, Ca 17%; bends AlF₆ groups"}, {"frequency_cm-1": 555, "symmetry": "B3g", "area_percent_of_strongest": 1, "kinetic_energy_and_motion": "Al 60%, F 40%; stretches Al–F antisymmetrically"}, {"frequency_cm-1": 573, "symmetry": "B2g", "area_percent_of_strongest": "<1", "kinetic_energy_and_motion": "F 92%; stretches Al–F"}, {"frequency_cm-1": 574, "symmetry": "Ag", "area_percent_of_strongest": 100, "kinetic_energy_and_motion": "F 87%; stretches Al–F"}, {"frequency_cm-1": 582, "symmetry": "Ag", "area_percent_of_strongest": 13, "kinetic_energy_and_motion": "Al 51%, F 49%; stretches Al–F antisymmetrically"}, {"frequency_cm-1": 598, "symmetry": "B1g", "area_percent_of_strongest": "<1", "kinetic_energy_and_motion": "Al 57%, F 41%; stretches Al–F antisymmetrically"}, {"frequency_cm-1": 627, "symmetry": "Ag", "area_percent_of_strongest": 29, "kinetic_energy_and_motion": "Al 51%, F 49%; stretches Al–F antisymmetrically"}, {"frequency_cm-1": 627, "symmetry": "B2g", "area_percent_of_strongest": "<1", "kinetic_energy_and_motion": "Al 53%, F 45%; stretches Al–F antisymmetrically"}, {"frequency_cm-1": 644, "symmetry": "B2g", "area_percent_of_strongest": "<1", "kinetic_energy_and_motion": "Al 53%, F 46%; stretches Al–F antisymmetrically"}], "optical_modes_by_where_symmetry_allows_them": {"Raman": "18Ag + 12B1g + 18B2g + 12B3g", "infrared": "17B1u + 11B2u + 17B3u", "neither Raman nor infrared": "12Au"}, "mean_electronic_permittivity": 2.06}, "ground_state": {"method": "r²SCAN", "program": "dft", "energy_above_hull_meV_per_atom": 1, "magnetic_order": "none"}, "notes_on_the_results": {"notes": ["The line at 442 cm⁻¹ is 70% as strong as the strongest, so the calculation's error could make them change places.", "In the vibration at 574 cm⁻¹, with the largest move of an atom taken as 0.1 Å, the first-order changes of length include +0.02 to +0.14 Å for Al–F (1.78 to 1.82 Å long, and changing most at 1.82) and −0.09 to +0.01 Å for Ca–F (2.24 to 2.40 Å long, and changing most at 2.32).", "For the three strongest lines, the sites with at least 15% of the kinetic energy are: F5 (46%) and F1 (20%) in the Ag line at 574 cm⁻¹; F2 (38%), F4 (20%) and F1 (16%) in the Ag line at 442 cm⁻¹; F3 (54%) and F4 (18%) in the Ag line at 301 cm⁻¹. An element's sites are numbered in the structure's order.", "Its harmonic spectrum, by frozen waves, leaves it unsettled whether any mode is imaginary. The lowest came out at 11i cm⁻¹ at q = (1/4, 0, 0)."]}, "run_times": {"this_property": ["r²SCAN DFPT Γ-point phonons, permittivity and Born charges with their ground state (40 atoms, 24 k-points, further k-points of its own for the field's response): 2.6 min on 16 vCPUs (AMD EPYC).", "r²SCAN DFPT Raman tensors and χ⁽²⁾ with their ground state (40 atoms, 12 k-points, 3×3×3 k-mesh for the density and further k-points of its own for the field's response): 2.0 min on 16 vCPUs (Intel Xeon).", "Together these used 75 vCPU-minutes."]}}